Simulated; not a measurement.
{"formula": "BaLa2Se4", "space_group": "Pnma", "property": "effective masses", "method": {"name": "r²SCAN+rVV10 without spin–orbit coupling or phonons, as the bare bands' conductivity masses, averaged over each edge's carriers at 300 K", "program": "The DFT code and BoltzTraP2 26.3.1", "known_error": "In our tests against HSE06 with spin–orbit coupling, r²SCAN's mean masses were 8% off for the electrons of 12 semiconductors and 13% off for the holes of nine, which were mostly too light."}, "notes": ["A carrier's mass is the harmonic mean over directions.", "The distance to the next band is the least at one k-point, among the states within 0.1 eV of the edge.", "The remaining notes are on the crystal's structure and ground state.", "The gap in r²SCAN+rVV10 is typically 20 to 30% too narrow, by our tests."], "caution": "The crystal's structure or ground state is in some doubt; see the notes after the results.", "values": {"electron_mass_mₑ": 0.65, "electron_masses_by_direction_mₑ": {"along b": 0.57, "along c": 0.62, "along a": 0.81}, "electron_density_of_states_mass_mₑ": 0.64, "effective_density_of_conduction_states_at_300_K_per_cm3": 1.3e+19, "conduction_bottom_at": "Γ", "distance_to_the_next_conduction_band_eV": 0.23, "hole_mass_mₑ": 1.2, "hole_masses_by_direction_mₑ": {"along a": 0.72, "along b": 1.6, "along c": 2.4}, "hole_density_of_states_mass_mₑ": 1.3, "effective_density_of_valence_states_at_300_K_per_cm3": 3.8e+19, "valence_top_at": "Γ", "distance_to_the_next_valence_band_eV": 0.0}, "structure": {"cell": {"a": 12.42, "b": 4.46, "c": 15.631}, "sites": [["Ba", "4c", 0.2361, 0.25, 0.1573], ["La", "4c", 0.3947, 0.25, 0.4002], ["La", "4c", 0.4378, 0.25, 0.8908], ["Se", "4c", -0.0038, 0.25, 0.2814], ["Se", "4c", 0.1521, 0.25, 0.5095], ["Se", "4c", 0.2254, 0.25, 0.811], ["Se", "4c", 0.4396, 0.25, 0.5867]], "relaxed_in": "r²SCAN+rVV10", "starting_structure": "a calculated one from the Alexandria database"}, "ground_state": {"method": "r²SCAN+rVV10", "program": "dft", "energy_above_hull_meV_per_atom": 6, "magnetic_order": "none"}, "notes_on_the_results": {"notes": ["The remaining notes are on the crystal's structure and ground state.", "The crystal lies 6 meV per atom above another structure of this formula, one from the Materials Project in space group I-42d."]}, "run_times": {"this_property": ["r²SCAN+rVV10 single point with band energies, 6 runs (28 atoms, 12 k-points): from 32 s (bands at 22 k-points) to 5.3 min (bands at 320 k-points) on 16 vCPUs (Intel Xeon), summing to 15 min.", "BoltzTraP2, band interpolation and Boltzmann transport (28 atoms, 11 bands, 267 irreducible k-points): 6 s on 4 vCPUs (Intel Xeon).", "Together these used 4.1 vCPU-hours."]}}